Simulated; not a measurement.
{"formula": "FeCr(PO4)2", "space_group": "R3", "property": "effective masses", "method": {"name": "r²SCAN+U without spin–orbit coupling or phonons, as the bare bands' conductivity masses, averaged over each edge's carriers at 300 K", "program": "The DFT code and BoltzTraP2 26.3.1"}, "notes": ["A carrier's mass is the harmonic mean over directions.", "The distance to the next band is the least at one k-point, among the states within 0.1 eV of the edge.", "A density-of-states mass is that of one band with both spins which would hold as many carriers.", "The moments are held in their order, which a real crystal may have lost at 300 K. Another order, even of nearly the same energy, can halve or double a heavy mass.", "Values are capped at 50 mₑ. A heavier mass is only rough, and the interpolation's noise can make it far too light.", "These masses can depend strongly on the U, and with the same U two codes differed by a quarter in one of our tests. Real carriers in such a crystal may hop as small polarons, which are left out.", "Coordinates of k are in the reciprocal axes of the conventional cell.", "The remaining notes are on the crystal's structure and ground state.", "In our tests on oxides, the gap in r²SCAN with a U missed measured ones by 0.5 eV on average, and was about as often too wide as too narrow.", "r²SCAN+U can choose the wrong magnetic order, or give one to a crystal that really has none."], "caution": "Some of these results are doubtful; see the notes after them.", "structure": {"cell": {"a": 8.532, "c": 19.987}, "sites": [["Fe", "3a", 0, 0, 0], ["Fe", "3a", 0, 0, 0.2078], ["Fe", "3a", 0, 0, 0.5005], ["Cr", "3a", 0, 0, 0.3537], ["Cr", "3a", 0, 0, 0.7126], ["Cr", "3a", 0, 0, 0.8549], ["P", "9b", 0.0002, 0.7003, 0.1035], ["P", "9b", 0.0365, 0.3692, 0.2712], ["O", "9b", 0.0102, 0.2021, 0.6663], ["O", "9b", 0.0077, 0.1752, 0.283], ["O", "9b", 0.0097, 0.8038, 0.166], ["O", "9b", 0.0064, 0.8332, 0.7822], ["O", "9b", 0.14, 0.4591, 0.2081], ["O", "9b", 0.1397, 0.6802, 0.7081], ["O", "9b", 0.1668, 0.4897, 0.5922], ["O", "9b", 0.1663, 0.6745, 0.0915]], "relaxed_in": "r²SCAN+U (U = 2.5 eV on Fe and 1 eV on Cr)", "starting_structure": "a calculated one from the Materials Project"}, "values": {"electron_mass_mₑ": 7.9, "electron_masses_by_direction_mₑ": {"in the ab plane": 12, "along c": 4.7}, "electron_density_of_states_mass_mₑ": 8.8, "effective_density_of_conduction_states_at_300_K_per_cm3": 6.6e+20, "conduction_bottom_at": "zone-boundary point k = (0, 0.5, 1)", "distance_to_the_next_conduction_band_of_its_spin_eV": 0.0, "distance_to_the_conduction_bottom_of_the_other_spin_eV": 0.07, "hole_mass_mₑ": "over 50", "hole_masses_by_direction_mₑ": {"in the ab plane": 38, "along c": "over 50"}, "hole_density_of_states_mass_mₑ": 18, "effective_density_of_valence_states_at_300_K_per_cm3": 2e+21, "valence_top_at": "near k = (0.27, 0.33, 0.93)", "distance_to_the_next_valence_band_of_its_spin_eV": 0.0, "distance_to_the_valence_top_of_the_other_spin_eV": 0.61}, "ground_state": {"method": "r²SCAN+U", "program": "dft", "energy_above_hull_meV_per_atom": 44, "magnetic_order": "ferrimagnetic"}, "notes_on_the_results": {"notes": ["Holes, whose edge lies at a point near k = (0.27, 0.33, 0.93): 38.2 mₑ in the ab plane and 230 along c, with a harmonic mean of 53. Their density-of-states mass, that of one band with both spins which would hold as many carriers as all their valleys do, is 18.4 mₑ. At the edge's own wavevector, the next band of its spin lies 0.02 eV lower. Among the states within 0.1 eV of the edge, that vertical distance falls to zero. The other spin's edge lies about 0.61 eV lower.", "The gap of these bands, 2.11 eV, is well under HSE06's, 3.57, but HSE06 can overstate the gaps of such compounds, so either may be the nearer."], "on_the_method": {"known_error": "We have no test on magnets or on bands as narrow as its electrons' and holes', whose masses depend strongly on the functional and the U, and whose real carriers often hop as small polarons."}}, "run_times": {"this_property": ["r²SCAN+U single point with band energies, 6 runs (36 atoms, 128 k-points, spin-polarised): from 85 s (bands at 1 k-point) to 13 min (bands at 320 k-points) on 16 vCPUs (Intel Xeon), summing to 32 min.", "BoltzTraP2, band interpolation and Boltzmann transport (36 atoms, 16 bands, 199 irreducible k-points): 6 s on 4 vCPUs (AMD EPYC).", "Together these used 8.6 vCPU-hours."]}}